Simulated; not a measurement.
{"formula": "Cr5P4", "space_group": "I4/m", "property": "magnetic moments under pressure", "method": {"name": "r²SCAN, from cells of slightly less and more volume with the shape and atoms relaxed, at 0 K", "program": "dft", "known_error": "In our tests of r²SCAN on three strongly magnetic metals, the net moment's fall with pressure was within 12% of the measured one in two of them, but three times too small in YFe₂, and in 29 crystals whose d ln m/d ln V was 1 or more, another meta-GGA found no magnetic order in half, and typically differed by a factor of two in the rest."}, "notes": ["r²SCAN can give V, Cr or Mn moments that are too large, or that the real metal lacks, and may then make it far too soft. In one test, on ten metals in which a third or more of the atoms were of those elements and had at least 1 μB, three bulk moduli were 24 to 43% below the measured ones, and the rest within 18%.", "The remaining notes are on the crystal's structure and ground state.", "r²SCAN puts the magnetic metals Cr, Fe and Co too low in energy beside many of their compounds, so one that has been made can seem unstable, most of all where that element is among its competing phases.", "r²SCAN can give a metal moments that are too large, or that the real one lacks, and can choose the wrong order."], "values": {"log_moment_slope_with_log_volume": 1.59, "hydrostatic_bulk_modulus_GPa": 64.4}, "structure": {"cell": {"a": 8.863, "c": 3.336}, "sites": [["Cr", "2a", 0, 0, 0], ["Cr", "8h", 0.3015, 0.3815, 0], ["P", "8h", 0.0622, 0.2706, 0]], "relaxed_in": "r²SCAN", "starting_structure": "a calculated one from the Open Quantum Materials Database"}, "ground_state": {"method": "r²SCAN", "program": "dft", "energy_above_hull_meV_per_atom": 92, "magnetic_order": "antiferromagnetic"}, "notes_on_the_results": {"notes": ["With 2% less and more volume (steps of 0.02 in ln V), and the shape and atoms relaxed, in the same magnetic order, the pressure changes by +1.34 and −1.23 GPa, which is a bulk modulus of 64.4 GPa. Each 1% of volume changes a by 0.32% and c by 0.36%.", "The integral of the spin density's size, which is 1.50 μB per atom, changes by −3.28% when squeezed and by +3.06% when stretched, so d ln m/d ln V is 1.59."]}, "run_times": {"this_property": ["r²SCAN relaxation in a fixed cell, 7 runs (18 atoms, 324 k-points, spin-polarised): from 19 s to 27 s (both of those: 3 steps) on 16 vCPUs (AMD EPYC), summing to 2.6 min."]}}